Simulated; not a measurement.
{"formula": "Y2(CO3)3", "space_group": "I2_13", "property": "point defect", "of": {"defect": "F on O's site", "site": ["O", "12b", 0.4778, 0, 0.25]}, "method": {"name": "r²SCAN supercell at one k-point, searched from several starting structures in PBEsol, corrected for its size, and set against HSE06's band edges", "program": "VASP 6.6.1, with our DFT code for the band edges and the permittivity, and pydefect 0.10.1 for the correction"}, "notes": ["A charge more negative than −1 would be unusual for this defect, and isn't counted. Its last electrons may be trapped on the host's atoms beside it. Whether a charge more negative than −1 is stable isn't known, since that turns on an energy that this method can't give.", "The remaining notes are on the crystal's structure and ground state.", "The gap in r²SCAN is typically 20 to 30% too narrow, by our tests."], "caution": "Some of these results are doubtful; see the notes after them.", "values": {"host_band_gap_eV": 7.73, "stable_charges": [1, -1], "further_charges_may_be_stable": true, "transition_levels": [{"charges": "+1/-1", "above_valence_band_eV": 4.26, "below_conduction_band_eV": 3.47}], "formation_energy_with_fermi_level_at_valence_band_top_eV": {"+1": -1.48, "0": 3.06, "-1": 7.04}, "formation_energy_with_fermi_level_in_mid_gap_eV": 2.38, "growth_for_these_energies": {"favours_the_defect": "most", "chemical_potentials_from_elements_at_0_K_eV": {"F": -3.53, "O": -2.05}, "in_equilibrium_with": ["elemental C", "solid CO₂ from the Materials Project", "solid Y(CO₃)F from our own calculations"]}, "capture_of_a_carrier": {"charge_before": -1, "captures": "hole", "zero_phonon_line_eV": 3.98, "relaxation_energy_eV": 1.78, "mean_phonon_energy_meV": 95, "huang_rhys_factor": null, "classical_barrier_to_nonradiative_capture_eV": 0.68, "emission_peak_if_radiative_eV": 2.2, "emission_width_at_300_K_eV": 0.99}}, "structure": {"cell": {"a": 9.12}, "sites": [["Y", "8a", 0.0281, 0.0281, 0.0281], ["C", "12b", 0.3371, 0, 0.25], ["O", "12b", 0.4778, 0, 0.25], ["O", "24c", 0.0032, 0.3723, 0.2694]], "relaxed_in": "r²SCAN", "starting_structure": "a guess, made by putting other elements into another crystal's structure, and relaxing or resizing it with learned potentials"}, "ground_state": {"method": "r²SCAN", "program": "our DFT code", "energy_above_hull_meV_per_atom": 0, "magnetic_order": "none"}, "notes_on_the_results": {"notes": ["Charges from +1 to −3 were calculated, in a supercell of 112 atoms whose images lie 12.9 Å apart. There, at one mean-value k-point, away from Γ, VASP relaxed 19 defect structures with PBEsol, and then, with r²SCAN, the best at each charge that the defect held. A relaxation stops, often at its first step in the second functional, once it is predicted to gain under 4 meV more in the first or 8 meV in the second, and that gain is counted. One that runs out of steps may have up to 50 meV left. The size correction (after Kumagai and Oba) uses a static permittivity of 7.4. Of two sites it is on the one that is lowest at a charge of +1, by 0.21 eV in PBEsol. Its other charges were started only there, and on another site its levels may differ.", "Aligned by the mean electrostatic potential, HSE06's valence-band top lies 0.86 eV below r²SCAN's, and its conduction-band bottom 0.44 eV above r²SCAN's, whose gap is 6.43 eV with the supercell's settings. Unless it is said below, a deep level stays put while those edges move, so its depth changes by that edge's shift.", "The level (+1/−1) takes more than one electron at once (negative U), and there the charge 0 lies 0.28 eV higher.", "At a charge of +1, it has 1 C at 1.43 Å, where O had 1 C at 1.28 Å. At a charge of −1, it has 2 Y at 2.21 to 2.42 Å and 1 O at 2.55 Å, where O had 1 C at 1.28 Å, 1 O at 2.20 Å and 1 Y at 2.55 Å (of which 1 C is now 2.97 Å away), and lies 0.7 Å off the site, and one O atom has moved 1.1 Å off its site. At a charge of −2, with one unpaired electron and 63% of the atoms' spin on one C, it has 2 Y at 2.24 to 2.29 Å and 1 O at 2.73 Å, where O had 1 C at 1.28 Å and 1 O at 2.20 Å (of which 1 C is now 2.99 Å away), and lies 0.3 Å off the site, and one C atom has moved 1.7 Å away from the defect's site. At a charge of −3, it has 2 Y at 2.20 to 2.24 Å, where O had 1 C at 1.28 Å (of which 1 C is now 2.96 Å away), and lies 0.5 Å off the site, and one C atom has moved 1.6 Å away from the defect's site.", "At a charge of −1 the defect can capture a hole from the valence-band top, which frees 3.98 eV. The atoms then move, by 7.9 amu^½ Å in mass-weighted distance, and give 1.78 eV to phonons, so the emission peaks at 2.20 eV. Of that relaxation, 0.38 eV is the correction for the cell's size, mostly for the ions' polarisation beyond it. The motion and its forces are only those within the cell. By the forces that set off that motion, the phonons' mean energy is 95 meV, and so the Huang–Rhys factor is 19. That makes the band 0.97 eV wide at half its height in the cold, and 0.99 eV at 300 K. The two states' parabolas cross 0.68 eV up, which is the classical barrier to capture without light. Any error in HSE06's gap passes into these energies. This capture is at the level (0/−1), 3.98 eV above the valence-band top and 3.75 eV below the conduction-band bottom. That isn't among the levels above, since the state at a charge of 0 misses being stable by 0.28 eV where it comes nearest. In that state, with one unpaired electron and 56% of the atoms' spin on one C, it has 1 C at 2.18 Å and 2 Y at 2.25 to 2.75 Å, where O had 1 C at 1.28 Å and 1 Y at 2.55 Å, and lies 0.5 Å off the site, and one C atom has moved 0.8 Å off its site. Stiff modes rule the phonons' mean energy, and far softer ones the atoms' motion, so that Huang–Rhys factor can't be trusted. The hole is taken from its band's edge, though by this method it first traps itself in this crystal, by 1.45 eV, which would lower the zero-phonon line by as much. In our tests in GaN, this method's emission peaks were 0.15 to 0.9 eV too low.", "At a charge of −3 at least one starting structure didn't settle, or rearranged the whole cell, and is left out.", "These numbers aren't settled, and are only for information. With the Fermi level at the valence-band top, the formation energy came out at 13.40 eV at a charge of −2 and 20.46 eV at −3. Counted from the valence-band top, the runs put the level (−1/−2) at 6.36 eV and the level (−2/−3) at 7.06 eV.", "F₂ and O₂ are taken as no richer than at 1000 K and 1 bar, and all else is at 0 K. With the Fermi level less than 1.48 eV above the valence-band top, or less than 0.68 eV below the conduction-band bottom, its energy is below zero, so it would form until it had pushed the Fermi level back.", "Only the nearest neighbours are listed, so longer bonds may be left out. HSE06 often makes so wide a gap too narrow, by a few tenths of an eV or, in the widest, by over 2 eV, so levels may lie further from one edge or both than is given, and one just inside the true gap may be missed. The edges' error also passes into the formation energies of charged states, and of those with a shallow or localised carrier."], "on_the_method": {"known_error": "Twenty donors' levels were 0.15 eV from measured ones on average, but the seven deeper than 0.1 eV were 0.4 off and the worst 1.4; formation energies were 0.5 eV off for Schottky and Frenkel pairs, nearly all in halides, and a like calculation of neutral oxygen vacancies was 0.8 eV off."}}, "run_times": {"this_property": ["Our DFT code, r²SCAN single point (28 atoms, 3×3×3 k-mesh): 11 s on 4 vCPUs (AMD EPYC).", "Our DFT code, HSE06 single point with band energies (28 atoms, 3×3×3 k-mesh, bands at 3 k-points): 75 s on 16 vCPUs (AMD EPYC).", "Our DFT code, r²SCAN single point with band energies (28 atoms, 4×4×4 k-mesh, bands at 4 k-points): 17 s on 4 vCPUs (AMD EPYC).", "Our DFT code, r²SCAN DFPT Γ-point phonons, permittivity and Born charges with their ground state (28 atoms, 3×3×3 k-mesh, further k-points of its own for the field's response): 43 s on 16 vCPUs (AMD EPYC).", "pydefect, finite-size charge corrections, 25 runs: 2 to 3 s each on 4 vCPUs, summing to 57 s.", "Its runs, timed or not, include those on the perfect crystal, and any on an element, but not those behind its hull of competing phases."]}}